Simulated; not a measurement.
{"formula": "Ba3Sb2O", "space_group": "Pbam", "property": "point defect", "of": {"defect": "interstitial H"}, "method": {"name": "r²SCAN+rVV10 supercell at one k-point, searched from several starting structures in PBEsol, relaxed in VASP, given its energies by single points in our DFT code, corrected for its size, and set against HSE06's band edges", "program": "VASP 6.6.1 for the supercells' structures, with our DFT code for their energies, our DFT code for the band edges and the permittivity, and pydefect 0.10.1 for the correction", "known_error": "This sort of defect wasn't checked systematically, but donors' levels deeper than 0.1 eV were 0.4 eV from measured ones on average, and anion vacancies' 0.6 eV; formation energies were 0.5 eV off for Schottky and Frenkel pairs, nearly all in halides, and a like calculation of neutral oxygen vacancies was 0.8 eV off. All those tests but the oxygen vacancies' had VASP's energies for the supercells, and not our DFT code's. The cells weren't relaxed again in our DFT code, which would usually change the energies only slightly."}, "notes": ["Charges from +1 to −1 were calculated, in a supercell of 48 atoms whose images lie 10.2 Å apart. There, at one mean-value k-point, away from Γ, VASP relaxed twelve defect structures with PBEsol, and then, with r²SCAN+rVV10, the best at each charge that the defect held. A relaxation stops, often at its first step in the second functional, once it is predicted to gain under 4 meV more in the first or 8 meV in the second, and that gain is counted. One that runs out of steps may have up to 50 meV left. The size correction (after Kumagai and Oba) uses a static permittivity of 15.3 to 17.3 by axis.", "Only its likeliest places were calculated, so a lower one may have been missed. Only the nearest neighbours are listed, so longer bonds may be left out.", "The remaining notes are on the crystal's structure and ground state.", "Without spin–orbit coupling, a narrow gap in r²SCAN+rVV10 of a compound of Sb, Te, Hg or Tl can be too wide as well as too narrow."], "caution": "Some of these results are doubtful; see the notes after them.", "values": {"host_band_gap_eV": 0.95, "stable_charges": null, "transition_levels": [{"charges": "+1/0", "above_valence_band_eV": null, "below_conduction_band_eV": null}, {"charges": "0/-1", "above_valence_band_eV": null, "below_conduction_band_eV": null}], "formation_energy_with_fermi_level_at_valence_band_top_eV": {"+1": -0.02, "0": null, "-1": 1.55}, "formation_energy_with_fermi_level_in_mid_gap_eV": null, "growth_for_these_energies": {"favours_the_defect": "most", "chemical_potentials_from_elements_at_0_K_eV": {"H": -0.71}, "in_equilibrium_with": ["H₂ gas at 1000 K and 1 bar"]}, "unpaired_electrons": {"+1": 0, "0": 1, "-1": 0}}, "structure": {"cell": {"a": 12.45, "b": 12.689, "c": 5.087}, "sites": [["Ba", "4g", 0.0289, 0.1734, 0], ["Ba", "4g", 0.1812, 0.5157, 0], ["Ba", "4h", 0.2445, 0.7391, 0.5], ["Sb", "4h", 0.0121, 0.3879, 0.5], ["Sb", "4h", 0.1121, 0.9785, 0.5], ["O", "4g", 0.2299, 0.1942, 0]], "relaxed_in": "r²SCAN+rVV10", "starting_structure": "a measured one from the Crystallography Open Database"}, "ground_state": {"method": "r²SCAN+rVV10", "program": "our DFT code", "energy_above_hull_meV_per_atom": 0, "magnetic_order": "none"}, "notes_on_the_results": {"notes": ["Aligned by the mean electrostatic potential, HSE06's valence-band top lies 0.20 eV below r²SCAN+rVV10's, and its conduction-band bottom 0.17 eV above r²SCAN+rVV10's, whose gap is 0.59 eV with the supercell's settings. These values leave out spin–orbit coupling, which narrows the ground state's gap by 0.05 eV. Unless it is said below, a deep level stays put while those edges move, so its depth changes by that edge's shift.", "The formation energies and levels are from single points in our DFT code with r²SCAN+rVV10, at the same k-point, on the structures that VASP relaxed: the perfect cell's and the defect's at charges of +1 and −1, and also as the trapped electron distorts it. The elements' energies are our DFT code's too, as the chemical potentials are. The structures, the spins, the orbitals that decide which states count and the relaxation that follows a capture are VASP's. So are r²SCAN's own gap and band edges above.", "The charges' crossing (+1/−1) lies 0.78 eV above the valence-band top.", "At a charge of +1, it has 1 O at 0.97 Å. At a charge of −1, it has 1 Sb at 1.99 Å. At a charge of 0 the defect has the localised electron. It is shared by two Sb that were already bonded, and hold 27% of its orbital each. Their bond lengthens from 2.86 to 3.17 Å. The first Sb's 8 bonds to Ba, of 3.58 to 3.75 Å, change by between −0.16 and +0.02 Å.", "The following capture's numbers are only for information, and aren't settled, since the energy of one of its two charges isn't. At a charge of 0 the defect can capture a hole from the valence-band top, which frees 0.67 eV. The atoms then move, by 3.5 amu^½ Å in mass-weighted distance, and give 0.42 eV to phonons, so the emission peaks at 0.25 eV. Of that relaxation, 0.09 eV is the correction for the cell's size, mostly for the ions' polarisation beyond it. The motion and its forces are only those within the cell. By the forces that set off that motion, the phonons' mean energy is 18 meV, and so the Huang–Rhys factor is 23. That makes the band 0.21 eV wide at half its height in the cold, and 0.35 eV at 300 K. The two states' parabolas cross 0.04 eV up, which is the classical barrier to capture without light. Any error in HSE06's gap passes into these energies.", "At a charge of 0 the electron is loosely trapped. In our tests such ones came out up to 1.1 eV deeper than in HSE06, so that charge's energy and levels aren't settled. That charge may be the lowest in mid-gap, so the energy there isn't settled.", "These numbers aren't settled, and are only for information. The charges that came out stable are +1, 0 and −1. With the Fermi level at the valence-band top, the formation energy came out at 0.66 eV at a charge of 0. A localised carrier's energy is from an orbital of the distorted cell without it, and moves with its band edge from r²SCAN to HSE06. Counted from the valence-band top, the runs put the level (+1/0) at 0.68 eV and the level (0/−1) at 0.89 eV. In mid-gap the formation energy came out at 0.46 eV.", "H₂ is taken as no richer than at 1000 K and 1 bar, and all else is at 0 K. Steam and hydrogen's other gaseous compounds are counted only as solids at 0 K, so in a crystal that hydrogen reduces easily the true formation energy is higher. With the Fermi level less than 0.02 eV above the valence-band top its energy is below zero, so it would form until it had pushed the Fermi level back."]}, "run_times": {"this_property": ["Our DFT code, r²SCAN single point (24 atoms, 12 k-points): 23 s on 4 vCPUs (AMD EPYC).", "Our DFT code, r²SCAN single point (24 atoms, 72 k-points): 17 s on 16 vCPUs (AMD EPYC).", "Our DFT code, r²SCAN single point with band energies, 4 runs (24 atoms, 32 k-points): from 22 s (bands at 34 k-points) to 46 s (bands at 67 k-points) on 16 vCPUs (AMD EPYC), summing to 1.9 min.", "Our DFT code, HSE06 single point with band energies (24 atoms, 8 k-points, bands at 4 k-points): 3.8 min on 32 vCPUs (AMD EPYC).", "Our DFT code, r²SCAN single point with band energies (24 atoms, 32 k-points, bands at 4 k-points): 16 s on 16 vCPUs (AMD EPYC).", "Our DFT code, r²SCAN DFPT Γ-point phonons, permittivity and Born charges with their ground state (24 atoms, 72 k-points, further k-points of its own for the field's response): 7.5 min on 16 vCPUs (AMD EPYC).", "pydefect, finite-size charge corrections, 22 runs: 2 to 5 s each on 4 vCPUs, summing to 60 s.", "Our DFT code, r²SCAN+rVV10 single point, 4 runs (1 k-point): from 32 s to 91 s (both of those: 49 atoms, charged cell) on 4 vCPUs (Intel Xeon), summing to 4.6 min.", "Our DFT code, r²SCAN+rVV10 single point with band energies, 2 runs (24 atoms, 32 k-points): 1.7 min (bands at 12 k-points) and 1.9 min (bands at 4 k-points) on 4 vCPUs (Intel Xeon).", "Its runs, timed or not, include those on the perfect crystal, and any on an element, but not those behind its hull of competing phases."]}}